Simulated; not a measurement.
{"what": "Modifying a surface, as before an etch: added HCl, on hydroxylated monoclinic ZrO₂(001), with 7.5 bridging OH per nm²", "coverage": "6 HCl molecules in the cell, which is 5.6 per nm², or 3/2 for each (1×1) cell of the unreconstructed face", "series": "The coverage changes, through 1, 2, 4, 6 and 8 in the cell.", "method": "Plane-wave PAW DFT in our DFT code, with a smooth cutoff centred on 570 eV, a Γ-centred 2×2 mesh, a dipole correction, and Gaussian smearing of 0.02 eV, extrapolated to zero. Slabs and gases were relaxed in r²SCAN+rVV10. RPBE, rev-vdW-DF2 and HSE06 are single points on the r²SCAN+rVV10 structures and lattice, and of those only rev-vdW-DF2 has dispersion. The cell keeps the untreated lattice, so a modified layer can be strained. Energies have no zero-point, thermal or spin–orbit terms, and none is a barrier. Each slab's energy had a search for lower electronic states, spin-polarised ones included (a lighter one in HSE06). Each gas is the lowest of a few shapes, in each functional's own lowest spin, which needn't be the measured ground state.", "starting_surface": "Zr₃₂H₁₆O₇₂, over 107.3 Å². The slab was cut from the bulk crystal, with 4 trilayers, of which the lowest is held. Water was split on it, at places that were sought with the learned potential PET-MAD and ranked in r²SCAN+rVV10. Its back has the same ending, which is held too.", "search": "Basin hopping with short anneals, on the learned potentials PET-MAD-XS and PET-MAD-S (1.6), which have no spin, tried 12,523 structures, with the added atoms on the surface, in its bonds and beneath it. From the lowest, 200 more were tried on another learned potential. The lowest structures on like materials and with other added elements were also tried here, first on a learned potential. The surface's own atoms could move, but none was added or lost. A structure didn't count if a molecule had come off (but for a hydride that hydrogen bonds hold), if two like added atoms had bonded, if one lay among the held atoms, or if it stood over 6 Å above the starting top. DFT calculated 20 of them and relaxed 15, with PET-MAD-S choosing the optimiser's steps. The lowest in this cell needn't be the real surface's form, nor one that it can reach.", "known_errors": "This surface's values haven't been checked against measurements. On elemental metals, r²SCAN+rVV10 overbound 14 measured adatoms by a mean 12% of their bonds (0.41 eV), and RPBE erred by 5%. Against nine measured enthalpies of reactions among main-group gases, the bare electronic energies were off by a mean 2% (0.16 eV) in r²SCAN+rVV10, 8% in RPBE, 5% in rev-vdW-DF2 and 2% in HSE06. Against four of tungsten's fluorides, which also lack spin–orbit coupling, r²SCAN+rVV10 overbound by a mean 7% (0.9 eV). Removal energies haven't been checked against measurements, and aren't etch rates. They can jump by several eV between coverages, with how well the hole heals. Of about 1,600 whose remaining atoms another calculation also reached, a fifth were over 10% lower with the rest in its lowest known form. RPBE's removal energies can be far below the others'. In one test each on Si, TiN and HfO₂, relaxing the slabs in RPBE at its own volume raised them by 1, 5 and 19% (up to 0.65 eV), which closed under a fifth of that difference. A second search, twice as hard and from another seed, ended over 0.05 eV a cell above or below the first in 3 of 78 plain overlayers, and in 33 of 76 rebuilt layers. Those 33 differed by a median 3% of the mean reaction energy (0.04 eV), and four by over 10%. On the same structures and one k-point, VASP differed from our DFT code by a mean 0.7% in both 173 reaction energies (0.01 eV) and 100 removal energies (0.03 eV). Lower structures can still have been missed. A rebuilt layer's shift of levels depends on the structure that its search ended in, which all the methods share. In 76 such layers a second search moved it by a mean 22% (0.24 eV) in r²SCAN+rVV10, and by up to 2 eV, with a change of sign. It moved 78 plain overlayers' shifts by a mean 4%, and seven of those by 0.05 to 0.5 eV.", "lowest_structure_in_r²SCAN+rVV10": "Back bonds broken in the cell: 4 (4 of them to the starting surface's bridging OH, NHₓ or F). Added atoms that lie beneath a neighbour, other than H on N, O or a halogen: 0. Still whole: 0 of the 6 HCl. New bonds among the surface's own atoms: 2 Zr–O. Formed, and still on the surface: 4 H₂O (4 bonded to an atom of the surface).", "reaction_energies_eV (negative is downhill)": [{"reaction": "HCl(g) → HCl(surface, split or whole)", "mean_from_the_starting_surface": {"r²SCAN+rVV10": -1.21, "RPBE": -0.48, "rev-vdW-DF2": -1.05, "HSE06": -0.9}, "methods_on_its_sign": "they agree", "mean_from_4_to_6_in_the_cell": {"r²SCAN+rVV10": -0.62, "RPBE": -0.21, "rev-vdW-DF2": -0.6, "HSE06": -0.35}}], "taking_off_an_atom": {"about": "The energy to take one atom of the surface into the gas, alone or with ligands from within 5 Å. PET-MAD-S ranked up to 12 unlike atoms that have enough within that reach, mostly with only their own and the nearest others, and DFT relaxed what the easiest of those left behind. That had no further search, so each value is an upper bound on its reaction's energy in this cell. A lone atom was taken from a modified site. Bonds and moves are net changes, since a like atom can drop into the hole. Only these products were tried.", "from_this_surface": [{"leaves_as": "ZrCl₄(g)", "its_unpaired_electrons_in_r²SCAN+rVV10": 0, "energy_eV": {"r²SCAN+rVV10": 5.41, "RPBE": 1.36, "rev-vdW-DF2": 4.62, "HSE06": 3.57}, "methods_on_the_sign": "they agree", "bonds_cut": {"Zr–O": 5, "Zr–Cl": 4}, "net_bonds_gained_by_the_rest": {"Zr–O": 1}, "its_ligands": "It had 2 of its 4 ligands, and took 2 from other atoms.", "atoms_tried": 2, "largest_move_of_the_rest_Å": 2.03}, {"leaves_as": "H₂O(g)", "its_unpaired_electrons_in_r²SCAN+rVV10": 0, "energy_eV": {"r²SCAN+rVV10": 1.2, "RPBE": 0.7, "rev-vdW-DF2": 1.12, "HSE06": 0.94}, "methods_on_the_sign": "they agree", "bonds_cut": {"Zr–O": 2}, "net_bonds_gained_by_the_rest": {"Zr–Cl": 2}, "its_ligands": "It had 2 of its 2 ligands already.", "atoms_tried": 9, "largest_move_of_the_rest_Å": 2.47}]}, "the_modified_layer": {"about": "All in r²SCAN+rVV10, as means over each group. For the surface's own atoms, two numbers are the values before and after the modification. Bonds are judged by distance. A back bond joins two of the starting surface's atoms, other than H and terminal groups, and counts as broken once it's 25% longer or another atom has gone into it. ICOHP (more negative for a stronger covalent bond, and not a bond energy) and the bond order ICOBI come from our DFT code's own, still provisional projection, and compare only between bonds of the same elements. Bader's charges are left out where their basins are in doubt. Löwdin's depend on the projection, and show only trends.", "added_atoms": [{"atoms": "2 Cl, bonded to 1 Zr", "height_over_those_Å": 2.26, "Bader_charge_e": -0.71, "Löwdin_charge_e": -0.47, "Cl–Zr": {"length_Å": 2.637, "ICOHP_eV": -2.98, "ICOBI": 0.49}}, {"atoms": "2 Cl, bonded to 2 Zr", "height_over_those_Å": 1.94, "Bader_charge_e": -0.69, "Löwdin_charge_e": -0.36, "Cl–Zr": {"length_Å": 2.665, "ICOHP_eV": -2.67, "ICOBI": 0.42}}, {"atoms": "2 Cl, held by hydrogen bonds alone", "Bader_charge_e": -0.69, "Löwdin_charge_e": -0.48}, {"atoms": "6 H, bonded to 1 O", "height_over_those_Å": 0.74, "Bader_charge_e": 0.63, "Löwdin_charge_e": 0.38, "H–O": {"length_Å": 0.996, "range_Å": [0.97, 1.03], "ICOHP_eV": -8.57, "ICOBI": 0.68}}], "lowest_and_highest_added_atom_over_the_starting_top_Å": [0.1, 1.92], "mean_distance_to_the_nearest_like_added_atom_Å": {"H": 2.88, "Cl": 3.67}, "the_surface's_atoms": [{"atoms": "6 O, bonded to 1 H of the added atoms", "rise_Å": 0.35, "Bader_charge_e": [-1.27, -1.28], "change_of_Löwdin_charge_e": 0.07, "back_bonds_an_atom": {"before": 2.0, "kept": 1.3, "broken": 0.7, "new": {"Zr": 0.3}}, "kept_back_bonds": {"to": "Zr", "length_Å": [2.09, 2.241], "ICOHP_eV": [-4.97, -3.35], "ICOBI": [0.686, 0.41]}}, {"atoms": "2 Zr, bonded to 1 Cl of the added atoms", "rise_Å": -0.08, "Bader_charge_e": [2.68, 2.68], "change_of_Löwdin_charge_e": -0.03, "back_bonds_an_atom": {"before": 7.0, "kept": 6.0, "broken": 1.0}, "kept_back_bonds": {"to": "O", "length_Å": [2.17, 2.135], "ICOHP_eV": [-4.04, -4.2], "ICOBI": [0.532, 0.534]}}, {"atoms": "2 Zr, bonded to 2 Cl of the added atoms", "rise_Å": 0.07, "Bader_charge_e": [2.65, 2.65], "change_of_Löwdin_charge_e": -0.06, "back_bonds_an_atom": {"before": 6.0, "kept": 5.0, "broken": 1.0}, "kept_back_bonds": {"to": "O", "length_Å": [2.101, 2.114], "ICOHP_eV": [-4.72, -4.47], "ICOBI": [0.633, 0.584]}}], "broken_back_bonds_in_the_cell": 4, "held_by_hydrogen_bonds_alone": {"Cl⁻": 2}}, "levels_eV": {"about": "The edges are the highest filled and lowest empty levels on the mesh, from the vacuum over the top face. The whole slab's are often states of its untreated back, so the upper half's take only levels with a third or more of their weight above about the starting slab's middle, and can jump by 1 eV or more as a level crosses that share. They are a thin slab's, which may be surface states, and aren't the bulk's ionisation energy or electron affinity.", "edges": {"r²SCAN+rVV10": {"before": {"whole_slab": [-7.09, -2.69], "upper_half": [-7.09, -2.69]}, "after": {"whole_slab": [-8.39, -4.42], "upper_half": [-8.39, -4.42]}}, "HSE06": {"before": {"whole_slab": [-7.84, -2.32], "upper_half": [-7.84, -2.32]}, "after": {"whole_slab": [-9.01, -4.09], "upper_half": [-9.01, -4.09]}}}, "rise_of_the_vacuum_level_over_the_held_atoms'_potential": {"r²SCAN+rVV10": 1.7, "RPBE": 1.71, "rev-vdW-DF2": 1.6, "HSE06": 1.74}}, "other_structures": {"others_that_r²SCAN+rVV10_relaxed_to_within_0.01_to_0.2_eV_a_cell": 3, "some_with_other_sites_or_bonds (which needn't be the next lowest)": [{"r²SCAN+rVV10_energy_above_this_one_eV_a_cell": 0.18, "added_atoms": "6 H bonded to 1 O; 4 Cl bonded to 1 Zr; 2 Cl bonded to 2 Zr. Broken bonds of the surface's own: 4."}, {"r²SCAN+rVV10_energy_above_this_one_eV_a_cell": 0.54, "added_atoms": "5 H bonded to 1 O; 4 Cl bonded to 1 Zr; 1 Cl bonded to 1 H; 1 Cl held by hydrogen bonds alone; 1 H bonded to 1 Cl. Broken bonds of the surface's own: 0."}]}, "structure": {"about": "Relaxed in r²SCAN+rVV10, in Cartesian Å, and without its 76 deepest atoms.", "cell": [[10.255, 0.0, 0.0], [0.0, 10.464, 0.0], [0.0, 0.0, 31.0]], "added": ["Cl 1.96 5.31 15.47", "Cl 7.08 5.31 15.47", "H 0.25 5.69 14.50", "H 5.38 5.69 14.50", "Cl 4.78 1.31 14.19", "Cl 9.91 1.31 14.19", "H 2.54 4.15 14.10", "H 7.67 4.15 14.10", "Cl 2.92 8.94 13.68", "Cl 8.04 8.94 13.68", "H 2.01 1.18 13.65", "H 7.14 1.18 13.65"], "others": ["H 9.01 6.16 14.68", "H 3.88 6.16 14.68", "O 9.72 6.06 14.02", "O 4.59 6.06 14.02", "H 7.22 6.19 13.66", "H 2.10 6.19 13.66", "H 3.65 3.07 13.64", "H 8.78 3.07 13.64", "O 2.99 3.72 13.29", "O 8.12 3.72 13.29", "H 5.87 9.68 13.21", "H 0.75 9.68 13.21", "O 2.26 1.23 12.71", "O 7.39 1.23 12.71", "O 7.43 6.30 12.69", "O 2.30 6.30 12.69", "O 0.44 4.18 12.33", "O 5.56 4.18 12.33", "O 5.57 9.46 12.31", "O 0.45 9.46 12.31", "Zr 4.04 5.38 11.95", "Zr 9.17 5.38 11.95", "Zr 3.91 0.26 11.93", "Zr 9.04 0.26 11.93", "Zr 1.59 2.87 11.54", "Zr 6.72 2.87 11.54", "Zr 1.72 7.95 11.53", "Zr 6.85 7.95 11.53", "O 0.01 6.88 11.18", "O 5.14 6.88 11.18", "O 10.24 1.63 11.12", "O 5.12 1.63 11.12", "O 3.25 9.18 10.63", "O 8.38 9.18 10.63", "O 3.21 3.96 10.59", "O 8.34 3.96 10.59", "O 2.79 1.26 10.25", "O 7.91 1.26 10.25", "O 7.93 6.53 10.23", "O 2.80 6.53 10.23", "O 0.90 8.79 9.70", "O 6.03 8.79 9.70", "O 0.87 3.56 9.63", "O 6.00 3.56 9.63"]}, "run_times": ["r²SCAN+rVV10 relaxation of the starting surface in our DFT code, with other functionals' single points (120 atoms): 1,897 s on 16 vCPUs (Intel Xeon).", "r²SCAN+rVV10 relaxations of a gas in our DFT code, with other functionals' single points, 3 runs (2 to 5 atoms): 182 to 800 s each on 8 vCPUs (AMD EPYC).", "relaxations with the treatment undone, on the learned potential PET-MAD-S (1.6): 62 s on 16 vCPUs (Intel Xeon).", "HSE06 single points in our DFT code, from r²SCAN+rVV10's states (120 atoms): 1,622 s on 32 vCPUs (AMD EPYC 9755).", "basin hopping on the learned potentials PET-MAD-XS and PET-MAD-S (1.6), 2 runs (132 atoms): 2,431 to 3,514 s each on 16 vCPUs (AMD EPYC).", "random changes to structures, with no calculation: 8 s on 4 vCPUs (Intel Xeon).", "relaxations with a learned potential, and not DFT, 3 runs (132 atoms): 2 to 37 s each on one shared H100.", "r²SCAN+rVV10 relaxations of a coverage's candidates in our DFT code, with other functionals' single points (132 atoms): 6,251 s on 16 vCPUs (Intel Xeon).", "r²SCAN+rVV10 relaxations of the surfaces that products leave behind, in our DFT code, with other functionals' single points (129 atoms): 4,500 s on 16 vCPUs (Intel Xeon).", "HSE06 single points in our DFT code, from r²SCAN+rVV10's states (132 atoms): 105 s on one H100."]}